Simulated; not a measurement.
{"formula": "La3ScAg4", "space_group": "P4/mmm", "property": "magnetic ground state among collinear orders", "method": {"name": "r²SCAN", "program": "dft", "known_error": "On metals with no moment on V to Ni or in an f shell in our tests, it told rightly whether a magnet has a net moment or is an antiferromagnet in 4 of 7, gave moments to 7 of 18 that have no magnetic order, and made weak magnets' moments several times too large. Its competing phases and elements may have used any of our builds. Put on one zero, their energies agreed within 0.13 meV per atom in nine of ten, but about one magnetic run in fifty ended in another state."}, "notes": ["The moments are spins alone, and a site's is that within a sphere whose radius is about 0.4 of its atom's shortest bond.", "A label such as La1 counts that element's sites, in the structure's order.", "The polarisation is averaged over about 0.1 eV."], "caution": "Some of these results are doubtful; see the notes after them.", "values": {"magnetic_order": "ferrimagnetic", "kind_of_order_is_decided_in_this_method": false, "net_moment_μB_per_formula_unit": 0.17, "magnetisation_T": 0.01, "site_moments_μB": {"La1": -0.07, "La2": 0.08}, "spin_polarisation_at_fermi_level_percent": 7, "list_of_orders": [{"order": "weak moments", "energy_meV_per_magnetic_atom": 0}, {"order": "no moments", "energy_meV_per_magnetic_atom": 1.9}]}, "structure": {"cell": {"a": 3.643, "c": 15.383}, "sites": [["La", "1a", 0, 0, 0], ["La", "2g", 0, 0, 0.2638], ["Sc", "1b", 0, 0, 0.5], ["Ag", "2h", 0.5, 0.5, 0.131], ["Ag", "2h", 0.5, 0.5, 0.403]], "relaxed_in": "r²SCAN", "starting_structure": "a calculated one from the Alexandria database"}, "ground_state": {"method": "r²SCAN", "program": "dft", "energy_above_hull_meV_per_atom": 30}, "notes_on_the_results": {"notes": ["By their coarse meshes of k-points, the list's energies can be several meV off.", "The magnetic order is undecided, since the lowest states are too close to rank with confidence. The values are for one of them. Spins are parallel out to 3.64 Å, and opposed in all of the La1–La2 pairs at 4.06 Å and in none of the La1–La1 pairs at 5.15 Å. DFT often gives a metal weak moments that the real one lacks, so this one's may not be real.", "No state is clearly lower than this one, of those found from seven collinear starts. The list's distances and energies, per La, are from rougher runs with fewer k-points, on the structure relaxed from parallel spins. With the full k-points, and relaxed only where that promised a gain, the best other state whose large spins aren't parallel, which has no moments, lies 1.5 meV per La higher. One rougher run, whose opposed spins are slight within the atomic spheres, ended 0.1 meV per La above parallel spins, and isn't counted among the other states."]}}